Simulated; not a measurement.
{"formula": "Hf4Ru3Zn", "space_group": "Pmmm", "property": "Bader charges", "method": {"name": "r²SCAN, with Bader's analysis of the density", "program": "our DFT code", "known_error": "In our tests on over 100 crystals, our DFT code's and VASP's mean charges of an element differed by 0.01 e in the median, and by about 0.3 e at most, in perchlorates, where our DFT code's match a calculation with all the electrons."}, "notes": ["Sites are numbered by element in the order of the structure's list, and are given only where an element's atoms differ by 0.05 e or more.", "A Bader charge is not an oxidation state: in a salt it's usually smaller, and in an alloy it also counts how the atoms share the space.", "Our own script averages the atoms' charges, and gives any maximum of the density on a bond between two like atoms of a non-metal or metalloid to those atoms.", "Electrons between the atoms, as in an electride, count as an atom's unless the density has a maximum there.", "The values leave out spin–orbit coupling."], "structure": {"cell": {"a": 3.232, "b": 4.595, "c": 9.207}, "sites": [["Hf", "1a", 0, 0, 0], ["Hf", "1c", 0, 0, 0.5], ["Hf", "2r", 0, 0.5, 0.2461], ["Ru", "1f", 0.5, 0.5, 0], ["Ru", "2s", 0.5, 0, 0.2497], ["Zn", "1h", 0.5, 0.5, 0.5]], "relaxed_in": "r²SCAN", "starting_structure": "a calculated one from the Alexandria database"}, "values": {"mean_charges_e": {"Hf": 1.51, "Ru": -1.71, "Zn": -0.89}, "charges_of_unlike_sites_e": {"Hf1": 1.59, "Hf2": 1.44, "Hf3": 1.5, "Ru1": -1.62, "Ru2": -1.76}, "mean_basin_volumes_Å3": {"Hf": 13.5, "Ru": 21.8, "Zn": 17.3}}, "ground_state": {"method": "r²SCAN", "program": "our DFT code", "energy_above_hull_meV_per_atom": 24, "magnetic_order": "none"}, "run_times": {"this_property": ["Our DFT code, r²SCAN single point with Bader charges (8 atoms, 640 k-points): 52 s on 4 vCPUs (AMD EPYC)."]}}